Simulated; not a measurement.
{"formula": "Nb3Fe3N", "space_group": "Fd-3m", "property": "plasma frequency and Fermi velocity", "method": {"name": "r²SCAN", "program": "The DFT code and BoltzTraP2 26.3.1", "known_error": "In our tests on 28 metals, its plasma frequencies missed the measured ones by 13% in the median and were mostly too high, most of all in the magnets Fe and FeSn, at 1.7 and 2.6 times the measured."}, "notes": ["BoltzTraP2 interpolated the bands from 72 irreducible k-points. The sums over the Fermi surface are at 300 K, without spin–orbit coupling. The plasma frequency is Drude's, unscreened. All electrons are taken to have one mean free path λ, which isn't calculated. Correlations that make electrons heavier are left out.", "These are the figures of the magnetic order that is given, and can change much with that order.", "The remaining notes are on the crystal's structure and ground state.", "r²SCAN can give a metal moments that are too large, or that the real one lacks, and can choose the wrong order."], "structure": {"origin_choice": 2, "cell": {"a": 11.442}, "sites": [["Nb", "48f", 0.4348, 0.125, 0.125], ["Fe", "16c", 0, 0, 0], ["Fe", "32e", 0.2048, 0.2048, 0.2048], ["N", "16d", 0.5, 0.5, 0.5]], "relaxed_in": "r²SCAN", "starting_structure": "a calculated one from the Materials Project"}, "values": {"plasma_frequency_eV": 2.19, "rms_fermi_velocity_1e5_m_per_s": 2.43, "resistivity_times_mean_free_path_1e-16_ohm_m2": 26.4, "spin_polarisation_of_current_percent": 98}, "ground_state": {"method": "r²SCAN", "program": "dft", "energy_above_hull_meV_per_atom": 0, "magnetic_order": "ferromagnetic"}, "notes_on_the_results": {"notes": ["The mean plasma frequency is 2.18 eV for the majority spin and 0.20 eV for the minority spin, which add in squares. In these sums the two spins have 0.41 and 0.01 states per eV and atom, with root-mean-square velocities of 2.45 and 1.60 × 10⁵ m/s. With one relaxation time, the current's spin polarisation is 98%, in favour of the majority spin."]}, "run_times": {"this_property": ["r²SCAN single point with band energies, 7 runs (28 atoms, 6×6×6 k-mesh, spin-polarised): from 27 s (bands at 16 k-points) to 93 s (bands at 160 k-points) on 16 vCPUs (AMD EPYC), summing to 7.1 min.", "BoltzTraP2, band interpolation and Boltzmann transport, 3 runs (28 atoms, 31 bands): from 6 s (16 irreducible k-points) to 7 s (72 irreducible k-points) on 4 vCPUs (AMD EPYC), summing to 19 s.", "Together these used 1.9 vCPU-hours."]}}